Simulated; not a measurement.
{"fragment": "Al(N(CH3)2)Cl2", "formula": "AlC2H6NCl2", "face": "Ni₂Al₃(10-11)", "about": "Part of a network of reactions for the thermal atomic layer deposition of Ni2Al3 on itself. The slab was cut from the crystal at rev-vdW-DF2's lattice (a = 4.023, c = 4.895 Å), and is 8.5 Å thick, with its lowest 56% of atoms held and Al outermost. In rev-vdW-DF2 it had the lowest surface energy of 27 endings of 9 low-index faces that aren't polar, each in its smallest cell, at chemical potentials midway between those of the film's equilibria with its two neighbouring solids. In rev-vdW-DF2's tests of this slab with Cl, CO and an adatom, a finer k-mesh than the energies' moved an energy of adsorption by up to 0.01 eV (0.9%), a wider cell (where the site was the same) by 0.01 eV (0.9%), and more held layers by 0.04 eV (2.9%), where the percentages are of those energies' mean size.", "method": "Plane-wave PAW DFT. rev-vdW-DF2 made the structures and vibrations, from starts that learned potentials proposed, and r²SCAN+rVV10, optB88-vdW and RPBE are single points on those structures. optB88-vdW is close kin to rev-vdW-DF2, so their agreement shows little, and RPBE has no dispersion, so it binds large fragments too weakly. A star marks what is adsorbed. Each fragment is alone in its cell on a clean face, where a film that grows is crowded and rough. Energies are electronic, with no zero-point energy unless they say so. The slab is Al60Ni30, with its lowest 50 atoms held, in a cell of 1.21 nm² by 25 Å, with a dipole correction. Its k-mesh is 2×2 shifted for structures and 3×3 for energies, which are extrapolated from a Gaussian smearing of 0.2 eV. Each energy had a search for lower electronic states. rev-vdW-DF2's also tested for a magnet, and the other methods have spin only where it found one. Free molecules and solids were relaxed in rev-vdW-DF2 too, in cells and meshes of their own, and each method has one cutoff for them and the slab. Atoms count as bonded within 1.22 times the sum of their covalent radii plus 0.1 Å, and hollows of different stacking aren't told apart. Wavenumbers are with the slab held still, so by the reduced mass the stretch of a bond to one of its atoms is too low, by up to about half where that atom is much the lighter.", "search": "The learned potential PET-MAD relaxed 112 starts, which were made by docking it at random sites. It then tried 96 changes to the lowest. Another learned potential relaxed 144 more starts. DFT relaxed 5 of the proposed structures.", "known_errors": ["Against 9 binding energies of H, O and small molecules on Ru, Rh and Ir, derived from measurements, the mean absolute error was 0.33 eV (29% of the mean size) in rev-vdW-DF2, 0.49 (43%) in r²SCAN+rVV10, 0.33 (29%) in optB88-vdW and 0.29 (25%) in RPBE. In rev-vdW-DF2, all of them were too strong. RPBE's error is mostly that of NH₃ and two alkanes, which it binds too weakly or not at all. In rev-vdW-DF2, 7 differences between them of over 0.2 eV (0.61 on average) were 25% off, and 100% had the right sign. So rev-vdW-DF2 missed our pass mark (0.2 eV and 25%, with differences under 50% off and 85% right in sign). Trends between faces are barely tested. No measured case had a halogen, a precursor or a large ligand, or was on Mo or a compound.", "In all 26 whole reactions that were checked against tabulated enthalpies (of metal halides, carbonyls and RuO₄), all four methods put the way from the gaseous precursor to the film too far uphill, by a mean 1.6 to 1.9 eV a molecule (47% to 57% of the mean size). Their spread doesn't show this error, and how it's shared among the steps is unknown.", "A random 75 early fragments were searched again, about three times as hard and from another seed. In rev-vdW-DF2 that found a state over 0.1 eV lower (3% of a mean formation energy) in 6 of them, by at most 0.8 eV. The larger ones among them had had about 50 to 65 starts on PET-MAD, where later ones have 112."], "first_starts_that_became_something_else_on_PET-MAD": {"Al(N(CH3)2)Cl* + Cl*": 10}, "adsorption_energy_eV": {"reaction": "Al(N(CH3)2)Cl2(g) → Al(N(CH3)2)Cl2*", "rev-vdW-DF2": -2.89, "r²SCAN+rVV10": -3.03, "optB88-vdW": -2.99, "RPBE": -1.78, "range": "1.25 eV, 47% of their mean size (0.14 eV without RPBE)", "signs": "agree"}, "formation_energy_eV": {"reaction": "Al(solid) + 2 CH4(g) + NH3(g) + 2 HCl(g) → Al(N(CH3)2)Cl2* + 3.5 H2(g)", "rev-vdW-DF2": -3.43, "r²SCAN+rVV10": -3.41, "optB88-vdW": -3.83, "RPBE": -1.76, "range": "2.07 eV, 67% of their mean size (0.42 eV without RPBE)", "signs": "agree"}, "desorption": {"about": "Whole, by detailed balance with an ideal gas, assuming that every collision sticks with no barrier, on 15 sites a nm². It may react sooner. The adsorbate's atoms vibrate harmonically on a rigid slab, with imaginary modes and those under 50 cm⁻¹ raised to that, which understates the entropy of what is loosely bound.", "°C": [200, 300, 400], "rev-vdW-DF2_zero_point_change_on_adsorbing_eV": 0.02, "free_energy_of_adsorption_at_10_Pa_eV": {"rev-vdW-DF2": [-1.46, -1.17, -0.89], "r²SCAN+rVV10": [-1.6, -1.32, -1.03], "optB88-vdW": [-1.56, -1.27, -0.99], "RPBE": [-0.35, -0.07, 0.22]}, "log10_rate_constant_per_s": {"rev-vdW-DF2": [-11.7, -6.5, -2.9], "r²SCAN+rVV10": [-13.3, -7.8, -4.0], "optB88-vdW": [-12.8, -7.4, -3.6], "RPBE": [0.1, 3.2, 5.4], "range": [13.4, 11.0, 9.4], "range_without_RPBE": [1.6, 1.3, 1.1]}}, "in_rev-vdW-DF2": {"bonded": "Al to 2 Al; N to 1 Al; Cl to 1 Al", "bonds_to_the_slab_Å": {"Al1–Al(s)": [2.52, 3.13], "N6–Al(s)": [2.04], "Cl12–Al(s)": [2.39]}, "own_bonds_Å": {"Al1–N6": 1.99, "C2–N6": 1.49, "N6–C7": 1.49, "Al1–Cl11": 2.15, "Al1–Cl12": 2.35}, "bader_charge_e": -1.33, "bader_charges_e": {"Al1": 1.26, "C2": 0.28, "N6": -1.48, "C7": 0.27, "Cl11": -0.82, "Cl12": -0.88}, "work_function_eV": {"clean": 3.87, "with_it": 4.27}, "largest_move_of_a_slab_atom_Å": 0.41, "wavenumbers_cm-1": "50 61 69 90 122 139 174 197 201 211 241 262 283 324 334 461 483 511 872 1003 1075 1080 1138 1195 1382 1410 1416 1431 1434 1447 2887 2902 2951 2965 2986 3000", "poses_and_their_eV_above_it_on_the_structures_mesh": [["Al to 2 Al; N to 1 Al; Cl to 1 Al", 0.0], ["Al to 2 Al; N to 1 Al; Cl to 1 Al", 0.14], ["Al to 2 Al; N to 1 Al; Cl to 1 Al", 0.24], ["Al to 3 Al; N to 1 Al; Cl to 1 Al", 0.29], ["Al to 4 Al; N to 1 Al; Cl to 1 Al", 0.47]], "structure_Å": "Al1 0.00 0.00 2.43; C2 -0.10 -2.84 3.05; H3 0.33 -3.85 2.96; H4 -0.15 -2.56 4.11; H5 -1.13 -2.87 2.65; N6 0.71 -1.85 2.30; C7 2.08 -1.87 2.89; H8 2.04 -1.72 3.97; H9 2.57 -2.84 2.68; H10 2.70 -1.06 2.46; Cl11 0.50 0.72 4.40; Cl12 -2.34 -0.15 2.52; Al(s) 0.78 -2.13 0.28; Al(s) 0.28 0.85 0.08; Al(s) -2.60 -0.17 0.15"}, "run_times": ["a search for a fragment's poses with the learned potential PET-MAD (102 atoms): 884 s on 16 vCPUs (AMD EPYC).", "relaxations with a learned potential, and not DFT (102 atoms): 28 s on one shared H100.", "rev-vdW-DF2 relaxation of a slab, 6 runs (90 to 102 atoms): 31 to 173 s each on 16 vCPUs (AMD EPYC, Intel Xeon).", "rev-vdW-DF2 single point on a slab, with a search for lower electronic states, 3 runs (90 to 102 atoms): 43 to 689 s each on 16 vCPUs (Intel Xeon).", "r²SCAN+rVV10 single point on a slab, with a search for lower electronic states, 2 runs (90 to 102 atoms): 135 to 160 s each on 16 vCPUs (AMD EPYC).", "optB88-vdW single point on a slab, with a search for lower electronic states, 2 runs (90 to 102 atoms): 32 to 61 s each on 16 vCPUs (AMD EPYC).", "RPBE single point on a slab, with a search for lower electronic states, 2 runs (90 to 102 atoms): 33 to 42 s each on 16 vCPUs (AMD EPYC).", "rev-vdW-DF2 force constants of an adsorbate by finite differences in the DFT code, 2 runs (102 atoms): 953 to 1,176 s each on 16 vCPUs (Intel Xeon)."]}